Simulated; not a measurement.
{"formula": "Ba3CaFe2O9", "space_group": "P6_3/mmc", "property": "lattice thermal conductivity", "of": {"temperature_K": 600}, "method": {"name": "the phonons' Boltzmann equation with three-phonon, four-phonon and isotope scattering but none by spins, and wave-like tunnelling between branches, on forces from r²SCAN+U", "program": "The DFT code, phono3py 4.13 and FourPhonon 1.3, with our own scripts for the force constants", "known_error": "In our test of r²SCAN near 300 K on 7 crystals with such strongly damped phonons, it was typically a factor of 1.4 from the measured value, and mostly too low. None of those was a metal or a magnet, or held hydrogen."}, "notes": ["The crystal is taken as perfectly ordered, and any mixing of its elements on one kind of site, as in a solid solution, would usually lower the conductivity, and greatly if their masses differ widely.", "The conductivity is a mean over directions, for the perfect lattice as it is at 0 K, whether or not that survives to this temperature.", "The force constants were fitted to the forces in 44 randomly displaced supercells, with Born charges found by perturbation theory with PBEsol+U, on the crystal as relaxed in that, with a U of 3.5 eV on Fe.", "The forces are those of the antiferromagnetic state that was calculated, at 0 K. Heat that the spins carry is left out, and so is their scattering of phonons. That scattering would lower the lattice's part, above all where the spins are disordered. In our test at 300 K, MnF₂, MnO and MnTe, and NiO and Fe₂O₃ with a U, came out at 0.7 to 1.4 times their measured conductivities, but Cr₂O₃ at 3.4 times.", "The strongest bonds set the cubic forces' share, which says little of a loosely held atom.", "The carriers' medians are weighted by the heat that each mode carries, and that of the free path needn't be the product of the other two. These medians follow whichever modes still carry the heat, so more scattering can raise them.", "Branches are counted from the lowest at each wavevector.", "The phonons' mesh has 147 wavevectors, and a listed mode's share of the heat is that of all its equivalent wavevectors together. The modes nearest Γ also stand for the longer waves that the mesh misses, so their shares, and those of the lowest frequencies, depend on the mesh. The four-phonon rates are sampled at random, so the lifetime and share of a mode that is scattered mostly that way can be far off.", "Tunnelling between branches is in the conductivity, and is left out of the shares of the heat and of the medians.", "An element's sites are numbered in the order in which the structure lists them.", "The heat capacity and the diffusivity too are the vibrations' alone.", "Wavevectors q are in the reciprocal axes of the conventional cell.", "The remaining notes are on the crystal's structure and ground state.", "In our tests on oxides, the gap in r²SCAN with a U missed measured ones by 0.5 eV on average, and was about as often too wide as too narrow.", "r²SCAN+U can choose the wrong magnetic order, or give one to a crystal that really has none."], "caution": "Some of these results are doubtful; see the notes after them.", "values": {"conductivity_W_per_m_K": 1.5, "conductivity_by_axis_W_per_m_K": {"a": 1.4, "b": 1.4, "c": 1.7}, "isotopically_pure_conductivity_W_per_m_K": 1.6, "conductivity_in_100_nm_grains_W_per_m_K": 1.4, "conductivity_by_axis_within_one_100_nm_grain_W_per_m_K": {"a": 1.3, "b": 1.3, "c": 1.6}, "frequency_below_which_heat_is_carried_in_100_nm_grains_cm-1": {"50%": 65, "90%": 322}, "percent_of_heat_by_the_lowest_three_branches_in_100_nm_grains": 43, "lattice_thermal_diffusivity_mm2_per_s": 0.55, "isochoric_heat_capacity_MJ_per_m3_K": 2.82, "heat_carriers": {"median_free_path_nm": 7.4, "median_speed_km_per_s": 2.5, "median_lifetime_ps": 2.6, "percent_of_heat_capacity_that_carries_half_the_heat": 0.76}, "frequency_below_which_heat_is_carried_cm-1": {"50%": 60, "90%": 305}, "percent_of_heat_by_frequency_cm-1": {"0 to 50": 30, "50 to 100": 37, "100 to 150": 8, "150 to 200": 5, "200 to 250": 3, "250 to 300": 6, "300 to 350": 4, "350 to 400": 1, "400 to 450": 1, "over 450": 4}, "percent_of_heat_by_branch": {"1": 14, "2": 16, "3": 19, "4": 3, "5": 8, "6": 1, "7 to 90": 40}, "modes_that_carry_the_most_heat": [{"branch": 3, "at": "q = (1/7, 0, 0)", "equivalent_wavevectors": 6, "frequency_cm-1": 54, "speed_km_per_s": 5.2, "lifetime_ps": 5.9, "percent_of_heat": 11.7}, {"branch": 5, "at": "q = (1/7, 0, 1/3)", "equivalent_wavevectors": 12, "frequency_cm-1": 65, "speed_km_per_s": 4.3, "lifetime_ps": 2.5, "percent_of_heat": 5.6}, {"branch": 2, "at": "q = (1/7, 0, 1/3)", "equivalent_wavevectors": 12, "frequency_cm-1": 38, "speed_km_per_s": 2.9, "lifetime_ps": 5.2, "percent_of_heat": 5.4}, {"branch": 2, "at": "q = (1/7, 0, 0)", "equivalent_wavevectors": 6, "frequency_cm-1": 30, "speed_km_per_s": 3.0, "lifetime_ps": 7.8, "percent_of_heat": 5.3}, {"branch": 3, "at": "q = (0, 0, 1/3)", "equivalent_wavevectors": 2, "frequency_cm-1": 44, "speed_km_per_s": 5.0, "lifetime_ps": 8.5, "percent_of_heat": 4.8}, {"branch": 1, "at": "q = (1/7, 0, 0)", "equivalent_wavevectors": 6, "frequency_cm-1": 27, "speed_km_per_s": 2.7, "lifetime_ps": 8.3, "percent_of_heat": 4.5}, {"branch": 1, "at": "q = (1/7, 0, 1/3)", "equivalent_wavevectors": 12, "frequency_cm-1": 38, "speed_km_per_s": 2.6, "lifetime_ps": 4.3, "percent_of_heat": 3.7}, {"branch": 9, "at": "q = (1/7, 1/7, 0)", "equivalent_wavevectors": 6, "frequency_cm-1": 86, "speed_km_per_s": 3.5, "lifetime_ps": 2.7, "percent_of_heat": 1.8}], "heat_capacity_weighted_anharmonic_linewidth_percent_of_frequency": 4.7, "cubic_forces_at_classical_thermal_displacements_percent_of_harmonic": 22, "four_phonon_percent_of_heat_carrying_phonons_scattering": 16, "tunnelling_percent_of_conductivity": 30}, "structure": {"cell": {"a": 5.798, "c": 14.208}, "sites": [["Ba", "2b", 0, 0, 0.25], ["Ba", "4f", "1/3", "2/3", 0.092], ["Ca", "2a", 0, 0, 0], ["Fe", "4f", "1/3", "2/3", 0.6584], ["O", "6h", 0.5237, 0.0474, 0.25], ["O", "12k", 0.1821, 0.3642, 0.5918]], "relaxed_in": "r²SCAN+U (U = 2.5 eV on Fe)", "starting_structure": "a guess, made by putting other elements into another crystal's structure, and relaxing or resizing it with learned potentials"}, "ground_state": {"method": "r²SCAN+U", "program": "dft", "energy_above_hull_meV_per_atom": 0, "magnetic_order": "antiferromagnetic"}, "notes_on_the_results": {"notes": ["The conductivity would be 16% higher without four-phonon scattering, and 1% lower in the relaxation-time approximation.", "Our own correction for the longest sound waves, which phono3py's mesh samples poorly, gives 13% of the conductivity.", "The grains' walls are taken to scatter every phonon. The conductivity in grains includes 0.47 W/(m K) of tunnelling, which was calculated again with the walls' scattering added to the modes' widths. The values by axis within one grain include tunnelling.", "Tunnelling isn't calculated again for the mean values without four-phonon scattering and with one isotope of each element, but is held at 0.47 W/(m K).", "By the fitted force constants, the lowest optical mode at Γ is 60 cm⁻¹, moving the atoms mostly perpendicular to c, with 63% of its kinetic energy on Ba (63% on Ba2) and 22% on O (20% on O2); and the lowest mode of the waves that double the cell, at A, is 35 cm⁻¹, moving the atoms mostly perpendicular to c, with 61% of its kinetic energy on Ba (43% on Ba2 and 18% on Ba1), 20% on O (15% on O2) and 13% on Fe. Under 40 cm⁻¹ the fit can be off by tens of cm⁻¹, and can hide a weak instability. A mode can be low because its atoms are heavy, so these shares needn't show which atom is held most loosely.", "At 600 K its phonons are strongly damped. Heat then also shifts their frequencies, which is left out, and can change the value by a third or more.", "A separate calculation of its harmonic spectrum, by frozen waves, found no imaginary mode at its own wavevectors."]}, "run_times": {"this_property": ["Drawing of randomly displaced supercells: 2 s on 4 vCPUs (AMD EPYC).", "r²SCAN+U single point, 48 runs (spin-polarised): from 39 s (120 atoms, 3 k-points) to 2.6 min (150 atoms, 2×2×2 k-mesh) on 16 vCPUs (AMD EPYC), summing to 64 min.", "PBEsol+U single point (30 atoms, 32 k-points, spin-polarised): 28 s on 4 vCPUs (AMD EPYC).", "PBEsol+U single point (30 atoms, 147 k-points, spin-polarised): 20 s on 16 vCPUs (AMD EPYC).", "PBEsol+U relaxation (30 atoms, 32 k-points, spin-polarised, 7 steps): 21 s on 16 vCPUs (AMD EPYC).", "PBEsol+U single point with band energies, 3 runs (30 atoms, 147 k-points, spin-polarised): from 24 s (bands at 10 k-points) to 50 s (bands at 41 k-points) on 16 vCPUs (AMD EPYC), summing to 1.7 min.", "PBEsol+U DFPT permittivity and Born charges with their ground state (30 atoms, 50 k-points, further k-points of its own for the field's response, spin-polarised): 98 s on 16 vCPUs (AMD EPYC).", "phono3py and FourPhonon, phonon Boltzmann transport with three-phonon scattering and randomly sampled four-phonon processes, after a fit of force constants to given forces (30 atoms, 147 three-phonon q-points): 2.6 min on 16 vCPUs (AMD EPYC).", "Together these used 19 vCPU-hours."]}}